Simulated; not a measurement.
{"formula": "MnGeO3", "space_group": "Pmma", "property": "band gap", "method": {"name": "HSE06, without phonons or spin–orbit coupling", "program": "dft", "known_error": "In our tests on eight chalcogenides of divalent manganese, HSE06 missed the measured gap by 0.3 eV on average, and was about 1 eV too narrow in the one oxide."}, "notes": ["Those differ slightly, which adds to the error of any difference between the runs, and can by itself fail a check.", "Whether the gap is direct is judged in the zone of the magnetic cell, which is twice as large as the crystal's primitive cell and folds its bands.", "Excitations within a partly filled d shell can absorb light far below this gap.", "The remaining notes are on the crystal's structure and ground state.", "r²SCAN+U can choose the wrong magnetic order, or give one to a crystal that really has none."], "values": {"band_gap_eV": 2.86, "gap_type": "direct", "least_direct_gap_eV": 2.86, "sizes_of_the_largest_moments_within_atomic_spheres_μB": {"Mn": 4.08}}, "measured": ["Measured on MnGeO3 (orthopyroxene (enstatite type), Pbca): ordered moment 4.04 μB (for Mn, 4.2 K, second Mn sublattice, neutron diffraction).", "Measured on MnGeO3 (orthopyroxene (enstatite type), Pbca): ordered moment 4.27 μB (for Mn, 4.2 K, first Mn sublattice, neutron diffraction)."], "structure": {"cell": {"a": 7.106, "b": 2.885, "c": 5.019}, "sites": [["Mn", "2e", 0.25, 0, 0.4506], ["Ge", "2b", 0, 0.5, 0], ["O", "2f", 0.25, 0.5, 0.1511], ["O", "4i", 0.0526, 0, 0.7635]], "relaxed_in": "r²SCAN+U (U = 1.7 eV on Mn)", "starting_structure": "a calculated one from the Materials Cloud three-dimensional crystals database, as copied in the data set Massive Atomic Diversity"}, "ground_state": {"method": "r²SCAN+U", "program": "dft", "energy_above_hull_meV_per_atom": 67, "band_gap_eV": 1.87, "magnetic_order": "antiferromagnetic"}, "notes_on_the_results": {"notes": ["The remaining notes are on the crystal's structure and ground state.", "The crystal's relaxation began in space group Cmcm with 10 atoms in the primitive cell, and didn't keep that symmetry.", "The crystal lies 67 meV per atom above another structure of this formula, one from the Materials Project in space group C2/c."]}, "run_times": {"this_property": ["HSE06 single point with band energies (20 atoms, 36 k-points, bands at 7 k-points, spin-polarised): 49 s on 16 vCPUs (Intel Xeon).", "PBEsol+U single point (20 atoms, 12 k-points, spin-polarised): 6 s on 4 vCPUs (Intel Xeon).", "PBEsol+U single point (20 atoms, 12 k-points, spin-polarised): 15 s on 16 vCPUs (Intel Xeon).", "HSE06 single point with band energies, 2 runs (20 atoms, 36 k-points, bands at 7 k-points, spin-polarised): 4.9 to 5.5 min each on 16 vCPUs (Intel Xeon).", "PBEsol+U search for the lowest filling of the orbitals (20 atoms, 12 k-points, spin-polarised, light settings): 35 s on 4 vCPUs (Intel Xeon).", "Together these used 3.1 vCPU-hours."]}}